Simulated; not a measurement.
{"material": "amorphous Si₃₄Ga₂₀Te₃₀Se₁₆", "nominal_atomic_percent": {"Ga": 20.0, "Se": 16.0, "Si": 34.0, "Te": 30.0}, "how_its_cells_were_made": "A learned potential (a NEP) cooled 6 melts of about 100 atoms (starting temperature 1200 K) at 0.7 K/ps, under 0.3 GPa, and another, PET-MAD, annealed them. VASP, in r²SCAN+rVV10 without spin, then relaxed each glass's atoms and volume at 0 K. The melts were cooled under a load, which was chosen to bring six trial glasses near their measured densities. So fast a quench leaves more disorder than a real glass has, and the composition may really crystallise or unmix.", "cell": "Number 1 of 6. One cell's values scatter about the glass's.", "atoms_in_the_cell": {"Ga": 20, "Se": 16, "Si": 34, "Te": 30}, "structure": {"method": "A learned potential's quench, last relaxed in r²SCAN+rVV10 by our DFT code.", "cubic_cell_side_angstrom": 14.225, "positions_angstrom": {"Ga": [[10.37, 13.04, 11.76], [5.07, 10.91, 6.06], [4.32, 13.42, 3.89], [0.7, 12.68, 6.46], [2.3, 7.3, 10.23], [9.38, 7.25, 4.49], [5.13, 1.86, 9.19], [3.15, 2.66, 2.58], [1.68, 11.48, 0.75], [9.75, 0.6, 1.04], [8.57, 9.58, 11.99], [12.39, 11.09, 1.55], [13.25, 4.26, 10.97], [7.09, 12.12, 10.01], [5.26, 2.85, 5.45], [3.2, 6.25, 0.26], [12.04, 7.7, 1.52], [9.0, 1.14, 8.33], [6.53, 1.47, 2.04], [5.66, 6.95, 7.34]], "Se": [[7.99, 2.06, 0.28], [12.19, 12.71, 10.15], [6.91, 12.15, 1.06], [11.46, 0.52, 13.17], [11.91, 9.08, 9.79], [3.34, 8.21, 1.74], [11.52, 1.95, 2.15], [2.64, 11.94, 12.88], [2.87, 1.4, 12.44], [6.11, 13.04, 6.7], [10.31, 11.4, 2.78], [1.34, 13.34, 8.69], [5.48, 3.46, 3.13], [0.69, 5.75, 2.72], [3.72, 0.9, 5.72], [11.47, 7.42, 5.57]], "Si": [[2.35, 4.47, 7.74], [13.57, 13.74, 13.39], [9.57, 9.17, 9.83], [2.06, 4.37, 1.38], [13.35, 11.73, 12.06], [2.87, 2.78, 9.24], [1.86, 6.8, 12.55], [12.45, 8.26, 13.46], [12.12, 5.46, 4.61], [11.82, 5.48, 2.3], [1.1, 10.47, 11.93], [11.91, 10.53, 13.47], [9.73, 11.27, 13.22], [1.02, 1.36, 8.81], [0.21, 5.45, 4.96], [0.65, 1.44, 12.94], [11.4, 6.82, 9.84], [12.36, 3.68, 0.87], [2.69, 3.54, 11.47], [11.11, 6.74, 12.22], [1.06, 3.6, 6.06], [1.99, 2.02, 4.62], [13.0, 5.37, 8.86], [9.2, 12.43, 1.0], [13.79, 2.18, 7.12], [1.37, 9.16, 1.21], [0.35, 3.41, 0.04], [11.95, 3.57, 7.69], [4.8, 4.57, 11.73], [0.98, 6.23, 8.45], [11.21, 12.04, 8.01], [6.52, 12.49, 3.32], [0.54, 8.57, 13.29], [0.83, 4.73, 12.37]], "Te": [[4.95, 13.34, 8.96], [2.62, 11.53, 4.84], [0.89, 7.55, 6.27], [10.69, 14.14, 6.77], [4.02, 0.39, 1.53], [11.16, 4.2, 12.8], [6.95, 2.74, 7.44], [10.18, 3.18, 9.42], [1.87, 9.84, 9.67], [9.2, 5.54, 2.24], [13.55, 1.64, 10.71], [9.08, 6.88, 8.84], [14.01, 0.59, 5.07], [6.35, 2.66, 11.35], [9.46, 8.47, 2.14], [5.15, 9.37, 8.08], [8.7, 7.11, 12.85], [3.99, 5.23, 5.99], [5.58, 5.32, 13.98], [8.38, 0.06, 10.68], [13.7, 9.24, 2.97], [6.16, 10.43, 11.64], [4.94, 6.56, 10.06], [7.21, 6.27, 5.37], [7.97, 0.26, 3.91], [12.94, 10.9, 6.58], [6.74, 10.19, 4.24], [10.73, 3.55, 5.5], [14.07, 13.23, 1.62], [8.87, 10.91, 8.05]]}}, "density": {"method": "The volume that VASP's r²SCAN+rVV10 gave after the learned potential's quench.", "known_error": "It was about 4% under the measured density in 32 chalcogenide glasses and films.", "g_per_cm3": 4.29}, "thermal_conductivity": {"method": "Calculated by the harmonic theory of Allen and Feldman, in r²SCAN+rVV10 without spin, by our plane-wave PAW DFT code. That relaxed the cell's atoms again at its volume, to 0.003 eV/Å, and found its force constants by perturbation theory, at 420 eV and Γ. They were interpolated to 4×4×4 wavevectors, with the long-ranged forces of the Born charges. A mode's diffusivity sums its couplings to the others by the heat flux, and we gave that sum's delta function a Gaussian's standard deviation of 0.49 meV, which is four spacings of the lower half of the modes. The modes have Bose–Einstein statistics, and the structure is frozen at every temperature. Anharmonicity, the long free paths of sound waves, any electrons' heat and a film's interfaces are left out.", "known_error": "It usually reads low, and it failed its check on changes. For about 35 chalcogenide glasses and films at room temperature, it gave a median of about 0.75 of the measured value, and 0.6 to 1.15 for eight in ten. Most bulk selenides read about 0.7, as did Ge₂Sb₂Te₅, the best-measured film, while one laboratory's films and two Te-rich glasses mostly read high. It followed the changes among bulk Ge–Ga–Se glasses, but among like tellurides it did worse than assuming none. Other temperatures are unchecked, and many such glasses soften or crystallise below 600 K.", "at_300_k_w_per_m_k": 0.163, "along_x_y_and_z_at_300_k_w_per_m_k": [0.159, 0.18, 0.151], "by_temperature_w_per_m_k": {"100 K": 0.14, "150 K": 0.152, "200 K": 0.158, "250 K": 0.161, "300 K": 0.163, "400 K": 0.165, "500 K": 0.166, "600 K": 0.167}}, "dielectric_response": {"method": "Perturbation theory in r²SCAN+rVV10 by our DFT code, on one shifted k-point, with the ions' part from the harmonic modes at Γ. One soft mode can dominate that part in a cell.", "known_error": "These weren't checked against measurements, and defect levels in a quenched cell's gap can inflate them. In 99 chalcogenide cells the electronic constant was a median 6% above that of a method in VASP, and the static one 9%. In this cell, the program warned that the k-points may be too few for this response.", "electronic_dielectric_constant": 9.54, "static_dielectric_constant": 13.4, "mean_born_charges_e": {"Ga": 2.1, "Se": -1.74, "Si": 0.72, "Te": -1.29}}, "run_times": ["r²SCAN+rVV10 relaxation, perturbation theory with a field and Allen–Feldman sums in our DFT code (100 atoms): 2,466 s on 16 vCPUs (AMD EPYC)."]}